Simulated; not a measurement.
{"formula": "PrRuSn", "space_group": "Pnma", "property": "Mössbauer parameters", "of": {"nucleus": "119Sn"}, "method": {"name": "r²SCAN", "program": "our DFT code", "known_error": "In our tests its isomer shifts missed 27 measured ones by 0.12 mm/s on average, and its splittings were typically a quarter off, and too large for tin(II)."}, "notes": ["The parameters are for atoms at rest. Velocities are for the γ ray of 23.87 keV. The splitting has the sign of eQVzz, for the excited level's tabulated quadrupole moment Q of −132 mb (Stone, IAEA, INDC(NDS)-0833, 2021).", "The isomer shift is against CaSnO₃ or SnO₂, from the density at the nucleus by a straight line that is fitted to the measured shifts of 27 sites. How well it ranks similar crystals hasn't been tested. Any hyperfine field from the 4f moments of Pr is left out.", "Spin–orbit coupling is left out, which can move the gradients at and beside Sn. In our tests it moved some heavy elements' by next to nothing, and Bi's in Bi₂Se₃ by over half.", "The remaining notes are on the crystal's structure and ground state.", "A real form can lie above another if it is made at high pressure or temperature. DFT can also misrank two forms, as r²SCAN puts rutile above anatase, and hcp Co above bcc.", "Pr is calculated as trivalent, with its 4f electrons held in the core, so their moment and levels are left out. Its PAW file is pslibrary's, regenerated with an added f projector that was set by agreement with VASP.", "The ground state's values with spin–orbit coupling are our DFT code's without it, plus the changes that VASP finds in r²SCAN, since our DFT code can't add it with our PAW files that hold 4f electrons in the core."], "caution": "The crystal's structure or ground state is in some doubt; see the notes after the results.", "values": {"sites": {"Sn": {"isomer_shift_mm_per_s": 1.7, "quadrupole_splitting_mm_per_s": -0.93, "Vzz_1e21_V_per_m2": 10.4, "asymmetry": 0.7, "Vzz_axis": "at 58° to its shortest bond (to Ru)"}}}, "structure": {"cell": {"a": 7.696, "b": 4.864, "c": 7.352}, "sites": [["Pr", "4c", 0.0334, 0.25, 0.1904], ["Ru", "4c", 0.3506, 0.25, 0.9417], ["Sn", "4c", 0.1941, 0.25, 0.6129]], "relaxed_in": "r²SCAN", "starting_structure": "a calculated one from the Materials Project"}, "ground_state": {"method": "r²SCAN", "program": "our DFT code", "energy_above_hull_meV_per_atom": 58, "magnetic_order_without_4f_moments": "none"}, "notes_on_the_results": {"notes": ["By Löwdin's projections, Sn's valence shell holds 1.32 s and 2.82 p electrons, of which the p orbital along the axis of Vzz holds 0.91 electrons, and the two across it 0.95 each on average. These counts move charge from anions to cations, so they compare only between sites with like neighbours, and to about 0.03 electron. In our tests an imbalance of under 0.2 electron followed the gradient poorly. In a few test crystals an s electron was worth about +3.6 mm/s of shift, and a p electron −0.4.", "The remaining notes are on the crystal's structure and ground state.", "Another structure of this formula, one built by analogy with a form of PrRuGe, in space group P4/nmm, lies 21 meV per atom below the crystal."]}, "run_times": {"this_property": ["Our DFT code, r²SCAN single point with electric field gradients, 2 runs (12 atoms): 14 s (320 k-points) and 25 s (648 k-points) on 16 vCPUs (AMD EPYC).", "Our DFT code, r²SCAN single point (12 atoms, 320 k-points): 18 s on 16 vCPUs (AMD EPYC).", "Together these used 15 vCPU-minutes."]}}